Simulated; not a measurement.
{"formula": "CsGdHgSe3", "space_group": "Cmcm", "property": "relaxed structure and ground state", "method": {"name": "r²SCANh", "program": "dft", "in_general": "The crystal is relaxed with density functional theory in a plane-wave PAW code, using r²SCANh, a hybrid of r²SCAN with a tenth of exact exchange, with spin. DFT starts from a learned potential's guess (PET-MAD or PET-OMat) where that lies near the starting structure, and from the starting structure too where the guess goes far. A few collinear magnetic orders are tried wherever a moment survives, and the relaxation keeps the starting symmetry unless such an order lowers it. All this is at 0 K, for perfectly ordered crystals, without zero-point energy, spin–orbit coupling, a Hubbard U or long-range dispersion forces. Here r²SCAN relaxes each crystal first and searches its magnetic orders. r²SCANh then relaxes it again on a coarser k-mesh, and its energy is corrected to the usual mesh by the change that r²SCAN shows between the two. That leaves an error of about 2 meV per atom in an insulator, and up to 20 in a metal. Where both functionals give a crystal no moments and a gap of over 0.15 eV, and r²SCAN shows that the coarser mesh displaces its structure, that is corrected in the same way."}, "caution": "Some of these results are doubtful; see the notes after them.", "values": {"volume_Å3_per_atom": 32.3, "density_g_per_cm3": 6.23, "formation_energy_eV_per_atom": -1.481, "band_gap_eV": 2.43, "magnetic_order": "antiferromagnetic", "net_spin_moment_μB_per_formula_unit": 0.0, "largest_atomic_spin_moment_μB": 7.02}, "structure": {"cell": {"a": 4.304, "b": 16.082, "c": 11.199}, "sites": [["Cs", "4c", 0, 0.2582, 0.25], ["Gd", "4a", 0, 0, 0], ["Hg", "4c", 0, 0.5477, 0.25], ["Se", "4c", 0, 0.9412, 0.25], ["Se", "8f", 0, 0.3793, 0.544]], "relaxed_in": "r²SCANh", "starting_structure": "a measured one from the Crystallography Open Database", "before_relaxation": {"space_group": "Cmcm", "cell": {"a": 4.276, "b": 15.877, "c": 11.114}, "sites": [["Cs", "4c", 0, 0.2566, 0.25], ["Gd", "4a", 0, 0, 0], ["Hg", "4c", 0, 0.546, 0.25], ["Se", "4c", 0, 0.9392, 0.25], ["Se", "8f", 0, 0.3772, 0.544]]}}, "measured": ["Measured at 153 K: a = 4.276 Å, b = 15.877 Å and c = 11.114 Å (Mitchell et al., Inorganic Chemistry, 2003; COD 4313801). The relaxed volume is 2.7% larger. In the measured cell, the relaxed fractional coordinates put every atom within 0.04 Å of its measured place."], "notes_on_the_results": {"notes": ["Relaxed CsGdHgSe₃: space group Cmcm, 12 atoms in the primitive cell, 32.30 Å³ per atom, 6.23 g/cm³", "Neighbours: Cs has 8 Se (2 at 3.65, 2 at 3.83 and 4 at 3.85 Å). Gd has 6 Se (4 at 2.94 and 2 at 2.96 Å) [GdSe₆ octahedron, angles 86 to 94°]. Hg has 4 Se (2 at 2.59 and 2 at 2.75 Å) [HgSe₄ tetrahedron, angles 103 to 126°]. Se1 has 2 Hg at 2.75 Å, 2 Gd at 2.96 Å and 2 Cs at 3.65 Å. Se2 has 1 Hg at 2.59 Å, 2 Gd at 2.94 Å and 3 Cs (1 at 3.83 and 2 at 3.85 Å). The shortest Gd–Hg distance is 3.61 Å.", "Formation energy: −1.481 eV per atom, from bcc Cs (space group Im-3m), ferromagnetic hcp Gd (space group P6_3/mmc), bcc Hg (space group Im-3m; r²SCANh puts this form 12 meV per atom lower than α-Hg) and trigonal Se (space group P3_121).", "Magnetism: antiferromagnetic, with no net moment. Spins are opposed in all of the Gd–Gd pairs at 4.30 Å and in all at 5.60 Å. The spins form alternating (112) layers, 3.3 Å apart. The pairs that Se bridges at over 140° are Gd–Se–Gd at 5.60 Å (143°), all opposed. The moments within atomic spheres, whose radii are about 0.4 of each atom's shortest bond and so grow with it, are Gd ±7.02 μB. r²SCAN searched the magnetic orders from nine collinear starts, and its best with opposed spins was then relaxed in r²SCANh, as were parallel spins. In r²SCANh it lies 1.8 meV per Gd below them. In r²SCAN itself, the best order with opposed spins lies 1.8 meV per Gd below parallel spins.", "r²SCAN had relaxed the crystal to 32.37 Å³ per atom.", "Band gap (r²SCANh): 2.43 eV on the run's own k-mesh. The search for edges between its points didn't find this state of the orbitals again, so the gap may be smaller."], "on_the_method": {"caveats": ["The search for edges between its points didn't find this state of the orbitals again, so the gap may be smaller."]}}, "run_times": {"this_calculation": ["r²SCAN single point, 15 runs (spin-polarised): from 10 s (12 atoms, 20 k-points, light settings) to 47 s (24 atoms, 12 k-points, light settings) on 4 vCPUs, summing to 4.8 min.", "r²SCAN single point, 5 runs (spin-polarised): from 9 s (12 atoms, 120 k-points) to 59 s (24 atoms, 60 k-points) on 16 vCPUs, summing to 2.2 min.", "r²SCAN relaxation (12 atoms, 24 k-points, spin-polarised, 5 steps): 9 s on 16 vCPUs (AMD EPYC).", "r²SCANh single point (24 atoms, 8 k-points, spin-polarised): 69 s on 32 vCPUs (Intel Xeon).", "r²SCANh single point (12 atoms, 16 k-points, spin-polarised): 53 s on 16 vCPUs (Intel Xeon).", "PBEsol+U single point, 2 runs (spin-polarised): 11 s (24 atoms, 4 k-points) and 21 s (12 atoms, 10 k-points) on 4 vCPUs.", "r²SCANh single point (24 atoms, 8 k-points, spin-polarised): 13 min on 32 vCPUs (Intel Xeon).", "r²SCANh single point (12 atoms, 16 k-points, spin-polarised): 5.0 min on 16 vCPUs (Intel Xeon).", "r²SCANh relaxation (24 atoms, 8 k-points, spin-polarised, 4 steps): 3.0 min on 32 vCPUs (Intel Xeon).", "r²SCANh relaxation (12 atoms, 16 k-points, spin-polarised, 4 steps): 92 s on 16 vCPUs (Intel Xeon).", "r²SCAN single point with band energies, 2 runs (24 atoms, 60 k-points, spin-polarised): 25 s (bands at 11 k-points) and 73 s (bands at 62 k-points) on 16 vCPUs (AMD EPYC).", "r²SCANh single point with band energies (24 atoms, 8 k-points, bands at 3 k-points, spin-polarised): 75 s on 32 vCPUs (Intel Xeon).", "Together these used 13 vCPU-hours."]}}